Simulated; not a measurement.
{"formula": "Hf3Ni4Ge4", "space_group": "Immm", "property": "electric field gradients and quadrupole couplings", "method": {"name": "r²SCAN", "program": "our DFT code", "known_error": "In our tests on 74 crystals, 83 quadrupole couplings of various elements lay typically 10% from the measured ones, and within 25% four times in five, though small ones can be far off."}, "notes": ["The gradients are for atoms at rest. Vzz is the tensor's principal value of largest size. A coupling is the size of eQVzz/h, for the isotope's tabulated quadrupole moment Q (Stone, IAEA, INDC(NDS)-0833, 2021). A site's number counts its element's sites in the structure's order.", "Spin–orbit coupling is left out, which can move the gradients at and beside Hf. In our tests it moved some heavy elements' by next to nothing, and Bi's in Bi₂Se₃ by over half.", "The gradient at Ni is less sure than the known error says. In our repeats of gradients over 0.3 × 10²¹ V/m² that passed our other checks, our DFT code's and VASP's sizes differed by over a quarter at 17 of 48 sites of Ni and 12 of 44 of Ir, against 4% of all others."], "caution": "Some of these results are doubtful; see the notes after them.", "structure": {"cell": {"a": 3.89, "b": 6.471, "c": 12.825}, "sites": [["Hf", "2a", 0, 0, 0], ["Hf", "4j", 0.5, 0, 0.3718], ["Ni", "8l", 0, 0.3001, 0.3228], ["Ge", "4h", 0, 0.2001, 0.5], ["Ge", "4i", 0, 0, 0.2132]], "relaxed_in": "r²SCAN", "starting_structure": "a calculated one from the Materials Project"}, "values": {"sites": {"Hf1": {"Vzz_1e21_V_per_m2": -3.95, "asymmetry": 0.35, "isotope": "177Hf", "quadrupole_coupling_size_MHz": 322, "highest_NQR_line_MHz": 68.1}, "Hf2": {"Vzz_1e21_V_per_m2": -9.21, "asymmetry": 0.67, "isotope": "177Hf", "quadrupole_coupling_size_MHz": 750, "highest_NQR_line_MHz": 153}, "Ni": {"Vzz_1e21_V_per_m2": 0.98, "asymmetry": 0.56, "isotope": "61Ni", "quadrupole_coupling_size_MHz": 3.82, "highest_NQR_line_MHz": 2.01}, "Ge1": {"Vzz_1e21_V_per_m2": 7.77, "asymmetry": 0.31, "Vzz_axis": "along b (towards a neighbouring Ge)", "isotope": "73Ge", "quadrupole_coupling_size_MHz": 36.8, "highest_NQR_line_MHz": 6.09}, "Ge2": {"Vzz_1e21_V_per_m2": 4.65, "asymmetry": 0.99, "isotope": "73Ge", "quadrupole_coupling_size_MHz": 22.1, "highest_NQR_line_MHz": 3.36}}}, "ground_state": {"method": "r²SCAN", "program": "our DFT code", "energy_above_hull_meV_per_atom": 17, "magnetic_order": "none"}, "notes_on_the_results": {"notes": ["By Löwdin's projections, Ge1's p orbital along the axis of Vzz holds 0.95 electrons, and the two across it 1.13 each on average; Ge2's p orbital along the axis of Vzz holds 1.07 electrons, and the two across it 1.13 each on average. These counts move charge from anions to cations, so they compare only between sites with like neighbours, and to about 0.03 electron. In our tests an imbalance of under 0.2 electron followed the gradient poorly.", "At Hf1, Hf2 and Ni, a coarser mesh of k-points may change the gradient by up to a quarter, or by 0.04 × 10²¹ V/m² where it is small.", "Where the asymmetry is near 1, Vzz's sign and axis say little."]}, "run_times": {"this_property": ["Our DFT code, r²SCAN single point with electric field gradients, 2 runs (11 atoms): 14 s (648 k-points) and 22 s (1,280 k-points) on 16 vCPUs (AMD EPYC).", "Our DFT code, r²SCAN single point (11 atoms, 648 k-points): 20 s on 16 vCPUs (AMD EPYC).", "Together these used 15 vCPU-minutes."]}}